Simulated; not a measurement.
{"formula": "AgGa6Al12", "space_group": "R-3", "property": "plasma frequency and Fermi velocity", "method": {"name": "r²SCAN", "program": "The DFT code and BoltzTraP2 26.3.1", "known_error": "In our tests on 28 metals, its plasma frequencies missed the measured ones by 13% in the median and were mostly too high, most of all in the magnets Fe and FeSn, at 1.7 and 2.6 times the measured."}, "notes": ["BoltzTraP2 interpolated the bands from 6238 irreducible k-points. The sums over the Fermi surface are at 300 K, without spin–orbit coupling. The plasma frequency is Drude's, unscreened. All electrons are taken to have one mean free path λ, which isn't calculated. Correlations that make electrons heavier are left out."], "values": {"plasma_frequency_eV": 6.4, "rms_fermi_velocity_1e5_m_per_s": 8.59, "resistivity_times_mean_free_path_1e-16_ohm_m2": 11.0, "lowest_plasma_frequency_eV": 6.02, "highest_plasma_frequency_eV": 6.58, "resistivity_times_mean_free_path_along_best_axis_1e-16_ohm_m2": 10.5, "resistivity_times_mean_free_path_along_worst_axis_1e-16_ohm_m2": 12.1}, "structure": {"cell": {"a": 11.692, "c": 8.403}, "sites": [["Ag", "3a", 0, 0, 0], ["Ga", "18f", -0.0119, 0.2235, 0.4398], ["Al", "18f", 0.0209, 0.8702, 0.2628], ["Al", "18f", 0.0649, 0.5864, 0.6246]], "relaxed_in": "r²SCAN", "starting_structure": "a calculated one from the Alexandria database"}, "ground_state": {"method": "r²SCAN", "program": "dft", "energy_above_hull_meV_per_atom": 119, "magnetic_order": "none"}, "notes_on_the_results": {"notes": ["The plasma frequency is 6.58 eV in the ab plane and 6.02 along c, with a root mean square of 6.40. On their own k-mesh, these sums have 0.37 states per eV and atom at the Fermi level.", "The resistivity times λ is 10.5 × 10⁻¹⁶ Ω m² in the ab plane and 12.1 along c, with a harmonic mean of 11.0."]}, "run_times": {"this_property": ["r²SCAN single point with band energies, 16 runs (19 atoms, 162 k-points): from 10 s (bands at 125 k-points) to 63 s (bands at 1,247 k-points) on 16 vCPUs (AMD EPYC), summing to 10 min.", "BoltzTraP2, band interpolation and Boltzmann transport, 5 runs (19 atoms): from 6 s (12 bands, 40 irreducible k-points) to 36 s (13 bands, 2,238 irreducible k-points) on 4 vCPUs (Intel Xeon), summing to 79 s.", "BoltzTraP2, band interpolation and Boltzmann transport (19 atoms, 13 bands, 6,238 irreducible k-points): 2.2 min on 32 vCPUs (AMD EPYC).", "Together these used 4.1 vCPU-hours."]}}